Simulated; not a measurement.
{"formula": "ScCo2Ni4", "space_group": "I4/mmm", "property": "electric field gradients and quadrupole couplings", "method": {"name": "r²SCAN", "program": "our DFT code", "known_error": "In our tests on 74 crystals, none a known magnet or with a U, 83 quadrupole couplings lay typically 10% from the measured ones, but small ones can be far off, and in four salts with nearly degenerate d orbitals Fe's Mössbauer splittings were mostly 1.6 to 3 times too large."}, "notes": ["The gradients are for atoms at rest. Vzz is the tensor's principal value of largest size. A coupling is the size of eQVzz/h, for the isotope's tabulated quadrupole moment Q (Stone, IAEA, INDC(NDS)-0833, 2021).", "The gradient at Ni is less sure than the known error says. In our repeats of gradients over 0.3 × 10²¹ V/m² that passed our other checks, our DFT code's and VASP's sizes differed by over a quarter at 17 of 48 sites of Ni and 12 of 44 of Ir, against 4% of all others.", "The gradients are those of the magnetic state, whose order, uneven filling of the orbitals or slight distortion can give a site a gradient or an asymmetry that the structure's symmetry forbids. Where it makes a site's atoms differ, the largest is given. An NQR line leaves out the hyperfine field of that order, which would split it.", "The remaining notes are on the crystal's structure and ground state.", "r²SCAN puts the magnetic metals Cr, Fe and Co too low in energy beside many of their compounds, so one that has been made can seem unstable, most of all where that element is among its competing phases.", "r²SCAN can give a metal moments that are too large, or that the real one lacks, and can choose the wrong order."], "caution": "Some of these results are doubtful; see the notes after them.", "values": {"sites": {"Sc": {"Vzz_1e21_V_per_m2": 0.17, "asymmetry": 0.0, "Vzz_axis": "along c", "isotope": "45Sc", "quadrupole_coupling_size_MHz": 0.894, "highest_NQR_line_MHz": 0.192}, "Co": {"Vzz_1e21_V_per_m2": -3.55, "asymmetry": 0.0, "isotope": "59Co", "quadrupole_coupling_size_MHz": 36.1, "highest_NQR_line_MHz": 7.73}, "Ni": {"Vzz_1e21_V_per_m2": -2.98, "asymmetry": 0.72, "isotope": "61Ni", "quadrupole_coupling_size_MHz": 11.7, "highest_NQR_line_MHz": 6.32}}}, "structure": {"cell": {"a": 6.042, "c": 4.628}, "sites": [["Sc", "2a", 0, 0, 0], ["Co", "4d", 0, 0.5, 0.25], ["Ni", "8h", 0.3029, 0.3029, 0]], "relaxed_in": "r²SCAN", "starting_structure": "a calculated one from the Alexandria database"}, "ground_state": {"method": "r²SCAN", "program": "our DFT code", "energy_above_hull_meV_per_atom": 76, "magnetic_order": "ferromagnetic"}, "notes_on_the_results": {"notes": ["At Co and Ni, a coarser mesh of k-points may change the gradient by up to a quarter, or by 0.04 × 10²¹ V/m² where it is small."]}, "run_times": {"this_property": ["Our DFT code, r²SCAN single point with electric field gradients, 2 runs (7 atoms, spin-polarised): 64 s (14×14×14 k-mesh) and 91 s (5,184 k-points) on 16 vCPUs (AMD EPYC)."]}}